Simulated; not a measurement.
{"formula": "La5Ni6In11", "space_group": "Cmmm", "property": "surface energy and work function", "of": {"face": "(1 1 0)", "terminations": ["In, with La at 0.38 Å and Ni at 0.94 Å beneath it as cut", "La, with Ni at 0.57 Å beneath it as cut"]}, "method": {"name": "r²SCAN on a slab", "program": "dft", "known_error": "In our r²SCAN tests, work functions were 0.2 eV too low on average and up to 0.7 (37 faces of 16 crystals), and five elements' mean surface energies within 21% of measurement; compounds' are untested."}, "notes": ["The slab has no spin, so any moment that Ni would take up at the face is left out.", "The surface stress is rough: in our test on one face of a metal, it went from 0.8 to 1.9 N/m with the mesh and the thickness.", "The cut breaks 25.8 La–In (3.27 to 3.58 Å), 8.6 Ni–In (2.60 to 2.73 Å), 6.5 In–In (3.27 to 3.34 Å), 2.2 La–La (3.98 Å) and 2.2 Ni–Ni (2.67 Å) bonds per nm², for the two new faces together.", "The slab's two sides differ, so its energy and stress are their means, and any pair of numbers is in the order of the terminations.", "The slab is bare and stoichiometric. A learned potential (PET-OMat) chose its cut and starting positions, from which r²SCAN relaxed it, with its middle held. A reconstruction may have been missed, and no other thickness was tried."], "values": {"mean_surface_energy_J_per_m2": 1.12, "work_function_eV": [3.37, 3.15], "mean_tensile_surface_stress_averaged_over_directions_N_per_m": 1.4, "outer_atoms_move_out_from_slab_middle_A": [{"In": 0.04}, {"La": -0.29}]}, "structure": {"cell": {"a": 14.73, "b": 14.703, "c": 4.462}, "sites": [["La", "2a", 0, 0, 0], ["La", "8q", 0.174, 0.362, 0.5], ["Ni", "4g", 0.4094, 0, 0], ["Ni", "8q", 0.1406, 0.0832, 0.5], ["In", "2c", 0.5, 0, 0.5], ["In", "4g", 0.2258, 0, 0], ["In", "4i", 0, 0.3376, 0], ["In", "4j", 0, 0.192, 0.5], ["In", "8p", 0.1538, 0.1901, 0]], "relaxed_in": "r²SCAN", "starting_structure": "a calculated one from the Materials Project", "slab": {"atoms": 22, "thickness_A": 10.4, "surface_cell": {"a": 4.46, "b": 10.41, "gamma": 90.0}}}, "ground_state": {"method": "r²SCAN", "program": "dft", "energy_above_hull_meV_per_atom": 0, "magnetic_order": "none"}, "notes_on_the_results": {"notes": ["Another cut of this face gives 1.13 J/m²."]}, "run_times": {"this_property": ["The learned potential PET-OMat, first guess at the structure, which DFT may not use (22 atoms): 9 s on 4 vCPUs (Intel Xeon).", "The learned potential PET-OMat, screening and relaxations of candidate slabs, 3 runs (at most 112 atoms): from 61 s (1 face) to 3.4 min (13 faces) on 16 vCPUs (AMD EPYC), summing to 5.7 min.", "r²SCAN relaxation in a fixed cell, 6 runs (cell with vacuum): from 71 s (44 atoms, 27 k-points, 4 steps) to 7.0 min (88 atoms, 15 k-points, 6 steps) on 16 vCPUs (Intel Xeon), summing to 17 min.", "r²SCAN single point, 11 runs: from 95 s (44 atoms, 52 k-points, cell with vacuum) to 8.9 min (88 atoms, 28 k-points, cell with vacuum) on 16 vCPUs (Intel Xeon), summing to 30 min.", "Together these used 14 vCPU-hours.", "These runs were for 6 cuts of its faces together."]}}